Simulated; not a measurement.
{"series": "The ions of VX3, in the gas", "what_changes": "the ligand X", "about": "These values are gathered from the members' own records, and the series may have further members that aren't given here. A pair of members is compared in the methods that have both. The methods disagree on it if two put it in opposite orders, each by more than any stated margin, and it's otherwise too close to tell if one is within that margin. Signs are counted likewise. A percentage is null where the mean size is within the margin. Agreement between methods doesn't show that they're right.", "quantities": [{"quantity": "the vertical ionisation energy, in eV", "methods_and_checks": ["Single points in PySCF, in a triple-zeta basis with diffuse functions (quadruple zeta for CCSD(T)), on ωB97X-D3(BJ) structures, with a shared spin–orbit shift and, unless the value is vertical, zero-point energy. A member may never have been made. The check that follows covers only the members that are marked as within it. On 24 measured vertical ionisation energies of transition metals' compounds (d⁰ and d¹⁰ halides and oxides, metallocenes and two carbonyls), ωB97M-V is off by a mean of 0.22 eV (2.3%), which passes the limit of 5% that was set beforehand, as do its trends."], "members": [{"member": "VH3 (X = H)", "note": "In ωB97M-V, VH3⁺ at the neutral's structure is a mixture of spins (⟨S²⟩ is 0.91, against 0.75 for a pure doublet), and no energy is corrected for that.", "ωB97M-V": 9.54, "PBE0-D3(BJ)": 9.48, "r²SCAN-D4": 9.39, "B2GP-PLYP-D3(BJ)": 9.76, "CCSD(T)": 9.47}, {"member": "VMe3 (X = Me)", "note": "In the reference determinant of CCSD(T), VMe3⁺ at the neutral's structure is a mixture of spins (⟨S²⟩ is 1.13, against 0.75 for a pure doublet), which makes CCSD(T) and B2GP-PLYP-D3(BJ) less sure.", "ωB97M-V": 8.02, "PBE0-D3(BJ)": 7.9, "r²SCAN-D4": 7.65, "B2GP-PLYP-D3(BJ)": 8.16, "CCSD(T)": 8.05}, {"member": "V(SiH3)3 (X = SiH3, silyl)", "note": "V(SiH3)3 has 2 further V–H contacts at a bonding distance (1.96, 1.99 Å). In the reference determinant of B2GP-PLYP-D3(BJ), V(SiH3)3 is a mixture of spins (⟨S²⟩ is 2.18, against 2.00 for a pure triplet), which makes B2GP-PLYP-D3(BJ) less sure.", "ωB97M-V": 7.17, "PBE0-D3(BJ)": 7.01, "r²SCAN-D4": 7.06, "B2GP-PLYP-D3(BJ)": 7.12, "CCSD(T)": 7.23}, {"member": "VF3 (X = F)", "note": "CCSD(T) is unsure, since its triples move it by 0.91 eV for this value.", "ωB97M-V": 10.66, "PBE0-D3(BJ)": 10.58, "r²SCAN-D4": 10.02, "B2GP-PLYP-D3(BJ)": 10.37, "CCSD(T)": 10.49}, {"member": "VBr3 (X = Br)", "note": "ωB97M-V is 0.64 eV from CCSD(T) for this value, so the main value is unsure. CCSD(T) is unsure, since its triples move it by 1.05 eV for this value. Its own record has more doubts.", "ωB97M-V": 9.47, "PBE0-D3(BJ)": 9.12, "r²SCAN-D4": 8.63, "B2GP-PLYP-D3(BJ)": 8.45, "CCSD(T)": 8.82}, {"member": "VI3 (X = I)", "note": "ωB97M-V is 0.76 eV from CCSD(T) for this value, so the main value is unsure. CCSD(T) is unsure, since its triples move it by 0.93 eV for this value. Its own record has more doubts.", "ωB97M-V": 8.89, "PBE0-D3(BJ)": 8.45, "r²SCAN-D4": 7.99, "B2GP-PLYP-D3(BJ)": 8.01, "CCSD(T)": 8.13}, {"member": "V(NH2)3 (X = NH2, amido)", "note": "In the reference determinant of CCSD(T), V(NH2)3⁺ at the neutral's structure is a mixture of spins (⟨S²⟩ is 1.21, against 0.75 for a pure doublet), which makes CCSD(T) and B2GP-PLYP-D3(BJ) less sure.", "ωB97M-V": 7.64, "PBE0-D3(BJ)": 7.51, "r²SCAN-D4": 7.25, "B2GP-PLYP-D3(BJ)": 7.52, "CCSD(T)": 7.57}, {"member": "V(NMe2)3 (X = NMe2, dimethylamido)", "note": "In the reference determinant of B2GP-PLYP-D3(BJ), V(NMe2)3⁺ at the neutral's structure is a mixture of spins (⟨S²⟩ is 1.50, against 0.75 for a pure doublet), which makes B2GP-PLYP-D3(BJ) less sure.", "ωB97M-V": 6.67, "PBE0-D3(BJ)": 6.47, "r²SCAN-D4": 6.23, "B2GP-PLYP-D3(BJ)": 6.88}, {"member": "V(NEtMe)3 (X = NEtMe, ethylmethylamido)", "note": "In ωB97M-V, V(NEtMe)3⁺ at the neutral's structure is a mixture of spins (⟨S²⟩ is 0.96, against 0.75 for a pure doublet), and no energy is corrected for that.", "ωB97M-V": 6.54, "PBE0-D3(BJ)": 6.34, "r²SCAN-D4": 6.08, "B2GP-PLYP-D3(BJ)": 6.76}, {"member": "V(OH)3 (X = OH, hydroxo)", "note": "CCSD(T) is unsure, since its triples move it by 0.81 eV for this value.", "ωB97M-V": 8.59, "PBE0-D3(BJ)": 8.46, "r²SCAN-D4": 8.0, "B2GP-PLYP-D3(BJ)": 8.18, "CCSD(T)": 8.32}, {"member": "V(OMe)3 (X = OMe, methoxo)", "note": "ωB97M-V is 0.41 eV from CCSD(T) for this value, so the main value is unsure. CCSD(T) is unsure, since its triples move it by 0.89 eV for this value.", "ωB97M-V": 7.6, "PBE0-D3(BJ)": 7.39, "r²SCAN-D4": 6.9, "B2GP-PLYP-D3(BJ)": 7.01, "CCSD(T)": 7.2}, {"member": "V(OiPr)3 (X = OiPr, isopropoxo)", "ωB97M-V": 7.31, "PBE0-D3(BJ)": 7.06, "r²SCAN-D4": 6.57, "B2GP-PLYP-D3(BJ)": 6.66}, {"member": "V(SH)3 (X = SH, sulfanyl)", "note": "In ωB97M-V, V(SH)3⁺ at the neutral's structure is a mixture of spins (⟨S²⟩ is 1.00, against 0.75 for a pure doublet), and no energy is corrected for that.", "ωB97M-V": 8.86, "PBE0-D3(BJ)": 8.66, "r²SCAN-D4": 8.35, "B2GP-PLYP-D3(BJ)": 9.04, "CCSD(T)": 8.75}], "agreement": {"margin": 0.05, "all methods": {"on_each_member's_sign": {"agree": 13, "disagree": 0}, "on_each_pair's_order": {"agree": 68, "disagree": 7, "too_close_to_tell": 3}}, "PBE0-D3(BJ) against ωB97M-V": {"on_each_member's_sign": {"agree": 13, "disagree": 0}, "on_each_pair's_order": {"agree": 74, "disagree": 0, "too_close_to_tell": 4}, "mean_difference": -0.195, "mean_absolute_difference_as_percent_of_the_mean_size": 2.4, "mean_absolute_difference_in_changes_between_members_as_percent_of_their_mean_size": 8.1}, "r²SCAN-D4 against ωB97M-V": {"on_each_member's_sign": {"agree": 13, "disagree": 0}, "on_each_pair's_order": {"agree": 73, "disagree": 2, "too_close_to_tell": 3}, "mean_difference": -0.526, "mean_absolute_difference_as_percent_of_the_mean_size": 6.4, "mean_absolute_difference_in_changes_between_members_as_percent_of_their_mean_size": 19.7}, "B2GP-PLYP-D3(BJ) against ωB97M-V": {"on_each_member's_sign": {"agree": 13, "disagree": 0}, "on_each_pair's_order": {"agree": 68, "disagree": 7, "too_close_to_tell": 3}, "mean_difference": -0.234, "mean_absolute_difference_as_percent_of_the_mean_size": 4.7, "mean_absolute_difference_in_changes_between_members_as_percent_of_their_mean_size": 35.5}, "CCSD(T) against ωB97M-V": {"on_each_member's_sign": {"agree": 10, "disagree": 0}, "on_each_pair's_order": {"agree": 41, "disagree": 1, "too_close_to_tell": 3}, "mean_difference": -0.241, "mean_absolute_difference_as_percent_of_the_mean_size": 3.0, "mean_absolute_difference_in_changes_between_members_as_percent_of_their_mean_size": 25.3}}}, {"quantity": "the adiabatic ionisation energy, in eV", "methods_and_checks": ["Single points in PySCF, in a triple-zeta basis with diffuse functions (quadruple zeta for CCSD(T)), on ωB97X-D3(BJ) structures, with a shared spin–orbit shift and, unless the value is vertical, zero-point energy. A member may never have been made. Each ion has the lowest form that any start reached. Other isomers weren't searched for, and may lie lower. The check that follows covers only the members that are marked as within it. On 23 measured adiabatic ionisation energies of transition metals' compounds (small oxides, carbonyls, Cp compounds and three monofluorides), ωB97M-V is off by a mean of 0.22 eV (2.9%), which passes the limit of 5% that was set beforehand, as do its trends."], "members": [{"member": "VH3 (X = H)", "note": "VH3⁺ has 1 new H–H contact at a bonding distance (0.77 Å). So this value isn't comparable with an intact ion's.", "ωB97M-V": 6.87, "PBE0-D3(BJ)": 6.85, "r²SCAN-D4": 7.07, "B2GP-PLYP-D3(BJ)": 6.71, "CCSD(T)": 6.92}, {"member": "VMe3 (X = Me)", "note": "VMe3⁺ has 2 new V–H contacts at a bonding distance (2.03, 2.05 Å) and 1 new C–C contact at a bonding distance (1.53 Å). So this value isn't comparable with an intact ion's.", "ωB97M-V": 6.51, "PBE0-D3(BJ)": 6.48, "r²SCAN-D4": 6.73, "B2GP-PLYP-D3(BJ)": 6.49, "CCSD(T)": 6.63}, {"member": "V(SiH3)3 (X = SiH3, silyl)", "note": "V(SiH3)3 has 2 further V–H contacts at a bonding distance (1.96, 1.99 Å). V(SiH3)3⁺ has 1 new Si–Si contact at a bonding distance (2.34 Å). So this value isn't comparable with an intact ion's. In the reference determinant of B2GP-PLYP-D3(BJ), V(SiH3)3 is a mixture of spins (⟨S²⟩ is 2.18, against 2.00 for a pure triplet), which makes B2GP-PLYP-D3(BJ) less sure.", "ωB97M-V": 5.68, "PBE0-D3(BJ)": 5.63, "r²SCAN-D4": 5.85, "B2GP-PLYP-D3(BJ)": 5.64, "CCSD(T)": 5.89}, {"member": "VF3 (X = F)", "note": "CCSD(T) is unsure, since its triples move it by 0.71 eV for this value.", "ωB97M-V": 10.21, "PBE0-D3(BJ)": 10.11, "r²SCAN-D4": 9.64, "B2GP-PLYP-D3(BJ)": 10.02, "CCSD(T)": 10.11}, {"member": "VBr3 (X = Br)", "note": "ωB97M-V is 0.56 eV from CCSD(T) for this value, so the main value is unsure. CCSD(T) is unsure, since its triples move it by 0.91 eV for this value. Its own record has more doubts.", "ωB97M-V": 9.2, "PBE0-D3(BJ)": 8.93, "r²SCAN-D4": 8.51, "B2GP-PLYP-D3(BJ)": 8.26, "CCSD(T)": 8.64}, {"member": "VI3 (X = I)", "note": "ωB97M-V is 0.70 eV from CCSD(T) for this value, so the main value is unsure. CCSD(T) is unsure, since its triples move it by 0.90 eV for this value. Its own record has more doubts.", "ωB97M-V": 8.79, "PBE0-D3(BJ)": 8.44, "r²SCAN-D4": 8.05, "B2GP-PLYP-D3(BJ)": 7.74, "CCSD(T)": 8.09}, {"member": "V(NH2)3 (X = NH2, amido)", "ωB97M-V": 7.03, "PBE0-D3(BJ)": 6.9, "r²SCAN-D4": 6.61, "B2GP-PLYP-D3(BJ)": 6.7, "CCSD(T)": 6.79}, {"member": "V(NMe2)3 (X = NMe2, dimethylamido)", "note": "In the reference determinant of B2GP-PLYP-D3(BJ), V(NMe2)3⁺ is a mixture of spins (⟨S²⟩ is 1.17, against 0.75 for a pure doublet), which makes B2GP-PLYP-D3(BJ) less sure.", "ωB97M-V": 6.05, "PBE0-D3(BJ)": 5.89, "r²SCAN-D4": 5.6, "B2GP-PLYP-D3(BJ)": 5.78}, {"member": "V(NEtMe)3 (X = NEtMe, ethylmethylamido)", "note": "V(NEtMe)3⁺ has 1 new V–C contact at a bonding distance (2.44 Å). So this value isn't comparable with an intact ion's. In the reference determinant of B2GP-PLYP-D3(BJ), V(NEtMe)3⁺ is a mixture of spins (⟨S²⟩ is 1.00, against 0.75 for a pure doublet), which makes B2GP-PLYP-D3(BJ) less sure.", "ωB97M-V": 5.83, "PBE0-D3(BJ)": 5.66, "r²SCAN-D4": 5.38, "B2GP-PLYP-D3(BJ)": 5.36}, {"member": "V(OH)3 (X = OH, hydroxo)", "note": "CCSD(T) is unsure, since its triples move it by 0.67 eV for this value.", "ωB97M-V": 7.73, "PBE0-D3(BJ)": 7.61, "r²SCAN-D4": 7.25, "B2GP-PLYP-D3(BJ)": 7.39, "CCSD(T)": 7.48}, {"member": "V(OMe)3 (X = OMe, methoxo)", "note": "ωB97M-V is 0.39 eV from CCSD(T) for this value, so the main value is unsure. CCSD(T) is unsure, since its triples move it by 0.72 eV for this value.", "ωB97M-V": 6.75, "PBE0-D3(BJ)": 6.58, "r²SCAN-D4": 6.2, "B2GP-PLYP-D3(BJ)": 6.22, "CCSD(T)": 6.36}, {"member": "V(OiPr)3 (X = OiPr, isopropoxo)", "ωB97M-V": 6.46, "PBE0-D3(BJ)": 6.27, "r²SCAN-D4": 5.85, "B2GP-PLYP-D3(BJ)": 5.89}, {"member": "V(SH)3 (X = SH, sulfanyl)", "note": "ωB97M-V is 0.42 eV from CCSD(T) for this value, so the main value is unsure. CCSD(T) is unsure, since its triples move it by 0.72 eV for this value. Its own record has more doubts.", "ωB97M-V": 8.43, "PBE0-D3(BJ)": 8.26, "r²SCAN-D4": 7.94, "B2GP-PLYP-D3(BJ)": 8.07, "CCSD(T)": 8.01}], "agreement": {"margin": 0.05, "all methods": {"on_each_member's_sign": {"agree": 13, "disagree": 0}, "on_each_pair's_order": {"agree": 70, "disagree": 6, "too_close_to_tell": 2}}, "PBE0-D3(BJ) against ωB97M-V": {"on_each_member's_sign": {"agree": 13, "disagree": 0}, "on_each_pair's_order": {"agree": 75, "disagree": 0, "too_close_to_tell": 3}, "mean_difference": -0.148, "mean_absolute_difference_as_percent_of_the_mean_size": 2.0, "mean_absolute_difference_in_changes_between_members_as_percent_of_their_mean_size": 6.4}, "r²SCAN-D4 against ωB97M-V": {"on_each_member's_sign": {"agree": 13, "disagree": 0}, "on_each_pair's_order": {"agree": 71, "disagree": 5, "too_close_to_tell": 2}, "mean_difference": -0.374, "mean_absolute_difference_as_percent_of_the_mean_size": 6.3, "mean_absolute_difference_in_changes_between_members_as_percent_of_their_mean_size": 22.0}, "B2GP-PLYP-D3(BJ) against ωB97M-V": {"on_each_member's_sign": {"agree": 13, "disagree": 0}, "on_each_pair's_order": {"agree": 73, "disagree": 3, "too_close_to_tell": 2}, "mean_difference": -0.405, "mean_absolute_difference_as_percent_of_the_mean_size": 5.5, "mean_absolute_difference_in_changes_between_members_as_percent_of_their_mean_size": 21.6}, "CCSD(T) against ωB97M-V": {"on_each_member's_sign": {"agree": 10, "disagree": 0}, "on_each_pair's_order": {"agree": 43, "disagree": 2}, "mean_difference": -0.228, "mean_absolute_difference_as_percent_of_the_mean_size": 3.9, "mean_absolute_difference_in_changes_between_members_as_percent_of_their_mean_size": 21.5}}}, {"quantity": "the adiabatic electron affinity, in eV", "methods_and_checks": ["Single points in PySCF, in a triple-zeta basis with diffuse functions (quadruple zeta for CCSD(T)), on ωB97X-D3(BJ) structures, with a shared spin–orbit shift and, unless the value is vertical, zero-point energy. A member may never have been made. Each ion has the lowest form that any start reached. Other isomers weren't searched for, and may lie lower. The check that follows covers only the members that are marked as within it. On 36 measured adiabatic electron affinities of transition metals' compounds (mostly oxides and carbonyls, with only two halides), ωB97M-V is off by a mean of 0.20 eV (9.8%), which passes the limit of 12% that was set beforehand, as do its trends."], "members": [{"member": "VH3 (X = H)", "ωB97M-V": 1.53, "PBE0-D3(BJ)": 1.5, "r²SCAN-D4": 1.41, "B2GP-PLYP-D3(BJ)": 1.43, "CCSD(T)": 1.48}, {"member": "VMe3 (X = Me)", "ωB97M-V": 1.09, "PBE0-D3(BJ)": 1.04, "r²SCAN-D4": 0.99, "B2GP-PLYP-D3(BJ)": 1.03, "CCSD(T)": 1.12}, {"member": "V(SiH3)3 (X = SiH3, silyl)", "note": "V(SiH3)3 has 2 further V–H contacts at a bonding distance (1.96, 1.99 Å). V(SiH3)3⁻ has 2 stretched or broken V–H bonds (3.44, 3.55 Å). So this value isn't comparable with an intact ion's. In the reference determinant of B2GP-PLYP-D3(BJ), V(SiH3)3 is a mixture of spins (⟨S²⟩ is 2.18, against 2.00 for a pure triplet), which makes B2GP-PLYP-D3(BJ) less sure.", "ωB97M-V": 2.74, "PBE0-D3(BJ)": 2.63, "r²SCAN-D4": 2.43, "B2GP-PLYP-D3(BJ)": 2.57, "CCSD(T)": 2.53}, {"member": "VF3 (X = F)", "ωB97M-V": 1.79, "PBE0-D3(BJ)": 1.74, "r²SCAN-D4": 1.52, "B2GP-PLYP-D3(BJ)": 1.78, "CCSD(T)": 1.73}, {"member": "VBr3 (X = Br)", "note": "In B2GP-PLYP-D3(BJ), VBr3 slid away from the electronic state that it started in.", "ωB97M-V": 3.33, "PBE0-D3(BJ)": 3.1, "r²SCAN-D4": 2.84, "B2GP-PLYP-D3(BJ)": 3.19, "CCSD(T)": 3.08}, {"member": "VI3 (X = I)", "note": "ωB97M-V is 0.37 eV from CCSD(T) for this value, so the main value is unsure. In B2GP-PLYP-D3(BJ), VI3 slid away from the electronic state that it started in.", "ωB97M-V": 3.66, "PBE0-D3(BJ)": 3.35, "r²SCAN-D4": 3.09, "B2GP-PLYP-D3(BJ)": 3.34, "CCSD(T)": 3.29}, {"member": "V(NH2)3 (X = NH2, amido)", "ωB97M-V": 0.51, "PBE0-D3(BJ)": 0.44, "r²SCAN-D4": 0.3, "B2GP-PLYP-D3(BJ)": 0.47, "CCSD(T)": 0.48}, {"member": "V(NMe2)3 (X = NMe2, dimethylamido)", "ωB97M-V": 0.65, "PBE0-D3(BJ)": 0.57, "r²SCAN-D4": 0.39, "B2GP-PLYP-D3(BJ)": 0.48}, {"member": "V(NEtMe)3 (X = NEtMe, ethylmethylamido)", "ωB97M-V": 0.72, "PBE0-D3(BJ)": 0.65, "r²SCAN-D4": 0.47, "B2GP-PLYP-D3(BJ)": 0.54}, {"member": "V(OH)3 (X = OH, hydroxo)", "ωB97M-V": 0.86, "PBE0-D3(BJ)": 0.87, "r²SCAN-D4": 0.76, "B2GP-PLYP-D3(BJ)": 0.88, "CCSD(T)": 0.87}, {"member": "V(OMe)3 (X = OMe, methoxo)", "ωB97M-V": 0.8, "PBE0-D3(BJ)": 0.76, "r²SCAN-D4": 0.6, "B2GP-PLYP-D3(BJ)": 0.67, "CCSD(T)": 0.65}, {"member": "V(OiPr)3 (X = OiPr, isopropoxo)", "ωB97M-V": 0.91, "PBE0-D3(BJ)": 0.84, "r²SCAN-D4": 0.68, "B2GP-PLYP-D3(BJ)": 0.78}, {"member": "V(SH)3 (X = SH, sulfanyl)", "ωB97M-V": 2.6, "PBE0-D3(BJ)": 2.4, "r²SCAN-D4": 2.14, "B2GP-PLYP-D3(BJ)": 2.37, "CCSD(T)": 2.37}], "agreement": {"margin": 0.05, "all methods": {"on_each_member's_sign": {"agree": 13, "disagree": 0}, "on_each_pair's_order": {"agree": 76, "disagree": 0, "too_close_to_tell": 2}}, "PBE0-D3(BJ) against ωB97M-V": {"on_each_member's_sign": {"agree": 13, "disagree": 0}, "on_each_pair's_order": {"agree": 77, "disagree": 0, "too_close_to_tell": 1}, "mean_difference": -0.1, "mean_absolute_difference_as_percent_of_the_mean_size": 6.2, "mean_absolute_difference_in_changes_between_members_as_percent_of_their_mean_size": 7.9}, "r²SCAN-D4 against ωB97M-V": {"on_each_member's_sign": {"agree": 13, "disagree": 0}, "on_each_pair's_order": {"agree": 77, "disagree": 0, "too_close_to_tell": 1}, "mean_difference": -0.275, "mean_absolute_difference_as_percent_of_the_mean_size": 16.8, "mean_absolute_difference_in_changes_between_members_as_percent_of_their_mean_size": 13.7}, "B2GP-PLYP-D3(BJ) against ωB97M-V": {"on_each_member's_sign": {"agree": 13, "disagree": 0}, "on_each_pair's_order": {"agree": 76, "disagree": 0, "too_close_to_tell": 2}, "mean_difference": -0.128, "mean_absolute_difference_as_percent_of_the_mean_size": 8.0, "mean_absolute_difference_in_changes_between_members_as_percent_of_their_mean_size": 8.7}, "CCSD(T) against ωB97M-V": {"on_each_member's_sign": {"agree": 10, "disagree": 0}, "on_each_pair's_order": {"agree": 45, "disagree": 0}, "mean_difference": -0.131, "mean_absolute_difference_as_percent_of_the_mean_size": 7.4, "mean_absolute_difference_in_changes_between_members_as_percent_of_their_mean_size": 11.6}}}, {"quantity": "the peak of the total cross section for ionisation by electrons, in Å²", "methods_and_checks": ["The binary-encounter-Bethe (BEB) model, on PySCF's Hartree–Fock orbitals with its threshold moved to DFT's ionisation energy, or on G₀W₀'s levels from ωB97X-D3(BJ). Both have core potentials beyond Ne. On 1 measured peak cross section of a transition metal's compound, BEB on Hartree–Fock's levels is off by 0.30 Å² (2.0%), but that is too few to judge."], "members": [{"member": "VH3 (X = H)", "BEB on Hartree–Fock's levels": 5.54, "BEB on G₀W₀'s levels": 5.75}, {"member": "VMe3 (X = Me)", "BEB on Hartree–Fock's levels": 13.6, "BEB on G₀W₀'s levels": 14.9}, {"member": "V(SiH3)3 (X = SiH3, silyl)", "note": "V(SiH3)3 has 2 further V–H contacts at a bonding distance (1.96, 1.99 Å). In the reference determinant of B2GP-PLYP-D3(BJ), V(SiH3)3 is a mixture of spins (⟨S²⟩ is 2.18, against 2.00 for a pure triplet), which makes B2GP-PLYP-D3(BJ) less sure.", "BEB on Hartree–Fock's levels": 17.5, "BEB on G₀W₀'s levels": 20.4}, {"member": "VF3 (X = F)", "BEB on Hartree–Fock's levels": 5.7, "BEB on G₀W₀'s levels": 7.0}, {"member": "VBr3 (X = Br)", "note": "In B2GP-PLYP-D3(BJ), VBr3 slid away from the electronic state that it started in.", "BEB on Hartree–Fock's levels": 14.7, "BEB on G₀W₀'s levels": 15.9}, {"member": "VI3 (X = I)", "note": "In B2GP-PLYP-D3(BJ), VI3 slid away from the electronic state that it started in.", "BEB on Hartree–Fock's levels": 18.6, "BEB on G₀W₀'s levels": 19.7}, {"member": "V(NH2)3 (X = NH2, amido)", "BEB on Hartree–Fock's levels": 11.6, "BEB on G₀W₀'s levels": 13.5}, {"member": "V(NMe2)3 (X = NMe2, dimethylamido)", "BEB on Hartree–Fock's levels": 27.1, "BEB on G₀W₀'s levels": 31.6}, {"member": "V(NEtMe)3 (X = NEtMe, ethylmethylamido)", "note": "G₀W₀'s first level is over 10% from ωB97M-V's vertical ionisation energy, so the rates, which depend strongly on the threshold, are rougher than usual.", "BEB on Hartree–Fock's levels": 34.6, "BEB on G₀W₀'s levels": 40.5}, {"member": "V(OH)3 (X = OH, hydroxo)", "BEB on Hartree–Fock's levels": 8.59, "BEB on G₀W₀'s levels": 10.3}, {"member": "V(OMe)3 (X = OMe, methoxo)", "BEB on Hartree–Fock's levels": 16.1, "BEB on G₀W₀'s levels": 19.0}, {"member": "V(OiPr)3 (X = OiPr, isopropoxo)", "BEB on Hartree–Fock's levels": 30.7, "BEB on G₀W₀'s levels": 36.1}, {"member": "V(SH)3 (X = SH, sulfanyl)", "BEB on Hartree–Fock's levels": 15.1, "BEB on G₀W₀'s levels": 16.6}], "agreement": {"BEB on G₀W₀'s levels against BEB on Hartree–Fock's levels": {"on_each_member's_sign": {"agree": 13, "disagree": 0}, "on_each_pair's_order": {"agree": 77, "disagree": 1}, "mean_difference": 2.45, "mean_absolute_difference_as_percent_of_the_mean_size": 14.5, "mean_absolute_difference_in_changes_between_members_as_percent_of_their_mean_size": 19.1}}}, {"quantity": "the mean static electronic polarisability, in Å³", "methods_and_checks": ["ωB97M-V without its VV10 term, in PySCF, with all electrons in x2c-TZVPPall and diffuse functions. The polarisability is the electronic part alone, from the dipole in small static fields. The check that follows covers only the members that are marked as within it. On 16 measured polarisabilities (of hydrides, halides, three metallocenes and OsO4), ωB97M-V is off by a mean of 0.31 Å³ (3.6%), which passes the limit of 6% that was set beforehand, as do its trends."], "members": [{"member": "VH3 (X = H)", "ωB97M-V": 6.21}, {"member": "VMe3 (X = Me)", "ωB97M-V": 12.1}, {"member": "V(SiH3)3 (X = SiH3, silyl)", "note": "V(SiH3)3 has 2 further V–H contacts at a bonding distance (1.96, 1.99 Å). In the reference determinant of B2GP-PLYP-D3(BJ), V(SiH3)3 is a mixture of spins (⟨S²⟩ is 2.18, against 2.00 for a pure triplet), which makes B2GP-PLYP-D3(BJ) less sure.", "ωB97M-V": 19.6}, {"member": "VF3 (X = F)", "ωB97M-V": 4.53}, {"member": "VBr3 (X = Br)", "note": "It has no value, since the dipole didn't change linearly with the field. In B2GP-PLYP-D3(BJ), VBr3 slid away from the electronic state that it started in."}, {"member": "VI3 (X = I)", "note": "It has no value, since the dipole didn't change linearly with the field. In B2GP-PLYP-D3(BJ), VI3 slid away from the electronic state that it started in."}, {"member": "V(NH2)3 (X = NH2, amido)", "ωB97M-V": 10.1}, {"member": "V(NMe2)3 (X = NMe2, dimethylamido)", "ωB97M-V": 22.3}, {"member": "V(NEtMe)3 (X = NEtMe, ethylmethylamido)", "ωB97M-V": 27.2}, {"member": "V(OH)3 (X = OH, hydroxo)", "ωB97M-V": 7.06}, {"member": "V(OMe)3 (X = OMe, methoxo)", "ωB97M-V": 13.6}, {"member": "V(OiPr)3 (X = OiPr, isopropoxo)", "ωB97M-V": 24.1}, {"member": "V(SH)3 (X = SH, sulfanyl)", "ωB97M-V": 15.9}]}]}